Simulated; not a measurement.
{"material": "amorphous Hf₆₈Zr₁₉Ti₇Sr₆ oxide", "family": "amorphous high-κ oxides", "design": {"base": "Hf", "second": "Zr", "second_percent": 19, "third": "Sr", "third_percent": 6, "fourth": "Ti", "fourth_percent": 7, "nitrogen": 0}, "nominal_atomic_percent": {"Hf": 23.13, "O": 65.99, "Sr": 2.04, "Ti": 2.38, "Zr": 6.46}, "method": "One cell of this glass, which learned potentials quenched from the melt and DFT then relaxed. One cell's values scatter about the glass's. Springs kept the hot anions from pairing. So fast a quench leaves more disorder than a real glass has, and the composition may really crystallise or unmix. VASP then calculated the cells in r²SCAN+rVV10 at one k-point, without spin. A cell counts as relaxed if no force is over 0.15 eV/Å. A learned potential proposes how the ions follow a strain or a field, and directions in which it slides are pinned. That can leave one cell's modulus a fifth too high. The moduli are Voigt's averages, an upper bound. Neighbours are counted within 1.32 times the cation's usual distance to its three nearest anions, and their means are over the cations. The mean bond length averages each kind of bond's median. The formation energy is from the elements' crystals and molecules, whose runs had their own cutoff and k-meshes, with no correction. The electrons' responses are plain r²SCAN's. The spectrum is of independent electrons on a finer mesh, with the empty bands raised by HSE06's shift. Tauc's line is fitted where α is 30,000 to 200,000 per cm, and no gap is given where it ends well below the cells' lowest transitions. The index is at 633 nm, from ε∞ in a finite field, with that spectrum's dispersion.", "check_against_measurements": {"summary": "Against measurements on dense films and bulk glasses of oxides and oxynitrides, this method's mean error, and its root-mean-square error in a change, were: density 1% low and 5% (45 cases); Young's modulus 18% low and 21% (29 cases); index 1% high and 3% (34 cases); dielectric constant κ 3% low and 37% (76 cases); Tauc gap 13% low and 23% (31 cases, and 1 with no value). Over amorphous materials of all sorts, they were 1% high and 2% for 50 bond lengths, and 1% high and 13% for 53 coordination numbers. No formation energy or thermal conductivity was compared.", "properties": {"density": {"bar": "met", "least_change_taken_as_resolved": "12%"}, "Young's modulus": {"bar": "missed, with an error in a change of 21% (23% among films), against a bar of 11% and 64% for predicting no change", "least_change_taken_as_resolved": "26%"}, "refractive index": {"bar": "missed, with an error in a change of 4.1% among films, against a bar of 3.5% and 19% for predicting no change", "least_change_taken_as_resolved": "7%"}, "dielectric constant κ": {"bar": "missed, with an error in a change of 37% (45% among films), against a bar of 15% and 90% for predicting no change", "least_change_taken_as_resolved": "57%"}, "Tauc gap": {"bar": "missed, with an error in a change of 23%, against a bar of 9% and 39% for predicting no change", "least_change_taken_as_resolved": "26%"}, "mean bond length": {"bar": "missed, with an error in a change of 2.7% among films, against a bar of 2% and 22% for predicting no change", "least_change_taken_as_resolved": "4%"}, "mean coordination number": {"bar": "missed, with an error in a change of 13% (15% among films), against a bar of 10% and 69% for predicting no change", "least_change_taken_as_resolved": "17%"}}}, "atoms_in_the_cell": {"Hf": 23, "O": 66, "Sr": 2, "Ti": 2, "Zr": 7}, "density_g_per_cm3": 8.198, "youngs_modulus_gpa": 139.72, "mean_coordination": 6.618, "mean_bond_length_angstrom": 2.152, "formation_energy_ev_per_atom": -3.689, "bulk_modulus_gpa": 130.425, "shear_modulus_gpa": 52.866, "failures": [], "structure_from_the_learned_potential": {"cubic_cell_side_angstrom": 10.734, "positions_angstrom": {"Hf": [[5.37, 6.226, 3.214], [6.158, 10.691, 7.922], [1.111, 1.491, 8.94], [9.396, 10.332, 10.102], [0.939, 7.471, 8.568], [3.028, 8.648, 3.17], [2.888, 4.044, 3.773], [0.06, 8.096, 0.905], [3.149, 10.141, 6.642], [3.236, 6.527, 6.341], [5.631, 3.235, 2.603], [0.446, 1.282, 4.691], [6.875, 2.121, 10.656], [9.463, 4.488, 9.372], [9.056, 2.013, 7.374], [3.88, 2.748, 9.79], [8.593, 0.308, 2.492], [2.942, 1.227, 2.021], [0.123, 6.105, 3.732], [8.248, 7.601, 8.665], [0.226, 8.815, 5.56], [2.884, 5.886, 0.748], [8.328, 5.41, 1.667]], "O": [[7.514, 2.145, 2.198], [1.804, 5.836, 7.761], [3.921, 9.949, 4.535], [4.618, 0.863, 6.5], [6.854, 4.024, 0.68], [10.64, 1.355, 0.131], [5.568, 1.22, 9.379], [9.565, 9.974, 4.469], [1.328, 10.495, 5.689], [7.776, 4.389, 5.574], [9.942, 6.277, 8.336], [5.456, 3.81, 9.208], [2.839, 4.185, 10.587], [0.493, 3.441, 9.112], [9.959, 1.831, 2.919], [0.552, 1.933, 6.895], [6.442, 7.557, 9.488], [2.587, 1.154, 10.63], [8.327, 2.741, 9.346], [4.734, 6.424, 7.538], [7.788, 7.548, 6.679], [3.951, 2.207, 3.459], [9.682, 3.95, 7.301], [7.596, 5.409, 8.227], [4.212, 4.732, 2.033], [6.709, 7.542, 3.864], [0.987, 6.582, 10.558], [6.733, 10.045, 5.929], [1.207, 7.952, 3.958], [7.792, 0.32, 0.498], [2.417, 10.678, 8.4], [3.869, 7.143, 4.505], [9.518, 7.304, 4.914], [4.718, 9.125, 7.449], [4.729, 9.411, 9.987], [0.18, 5.359, 5.618], [7.013, 4.689, 3.109], [1.577, 0.423, 3.159], [6.589, 6.492, 1.397], [4.927, 2.179, 0.967], [2.797, 8.039, 9.248], [7.158, 1.569, 7.186], [1.951, 8.539, 1.364], [2.863, 4.633, 5.784], [6.371, 2.262, 4.396], [1.698, 2.932, 1.995], [1.822, 5.534, 2.786], [9.999, 0.613, 8.476], [7.788, 9.775, 8.734], [9.255, 8.317, 10.26], [9.23, 1.861, 5.316], [9.774, 4.049, 0.711], [6.984, 10.203, 3.321], [9.581, 4.567, 3.266], [4.847, 4.52, 4.322], [8.409, 5.937, 10.434], [2.079, 8.219, 6.633], [9.786, 9.821, 1.51], [10.309, 8.539, 7.422], [3.807, 10.155, 1.741], [2.74, 2.713, 8.148], [4.416, 6.354, 10.268], [9.742, 6.882, 2.144], [4.141, 7.405, 2.029], [0.682, 9.438, 10.016], [1.384, 3.001, 4.736]], "Sr": [[6.119, 8.869, 1.105], [5.649, 3.671, 6.651]], "Ti": [[4.631, 7.817, 8.898], [0.02, 2.656, 1.38]], "Zr": [[6.298, 5.491, 10.015], [8.31, 3.179, 4.058], [7.837, 8.675, 4.923], [8.927, 5.742, 6.408], [1.205, 3.927, 6.934], [2.802, 9.741, 10.466], [5.578, 0.425, 4.733]]}}, "structure_relaxed_by_dft": {"cubic_cell_side_angstrom": 10.713, "positions_angstrom": {"Hf": [[5.361, 6.222, 3.208], [6.114, 10.641, 7.925], [1.096, 1.454, 8.92], [9.362, 10.302, 10.08], [0.929, 7.443, 8.551], [3.019, 8.639, 3.155], [2.883, 4.024, 3.759], [0.067, 8.094, 0.912], [3.146, 10.107, 6.607], [3.216, 6.505, 6.321], [5.624, 3.244, 2.594], [0.431, 1.263, 4.687], [6.85, 2.131, 10.631], [9.473, 4.481, 9.362], [9.024, 2.021, 7.367], [3.859, 2.744, 9.769], [8.569, 0.318, 2.483], [2.949, 1.222, 2.009], [0.124, 6.103, 3.725], [8.233, 7.58, 8.648], [0.226, 8.801, 5.553], [2.87, 5.894, 0.759], [8.317, 5.412, 1.668]], "O": [[7.495, 2.148, 2.195], [1.794, 5.812, 7.739], [3.914, 9.934, 4.514], [4.603, 0.852, 6.501], [6.832, 4.019, 0.696], [10.598, 1.333, 0.15], [5.549, 1.225, 9.367], [9.558, 9.986, 4.472], [1.336, 10.476, 5.677], [7.769, 4.364, 5.589], [9.918, 6.262, 8.307], [5.444, 3.799, 9.2], [2.827, 4.191, 10.57], [0.489, 3.39, 9.125], [9.942, 1.825, 2.911], [0.534, 1.903, 6.882], [6.423, 7.539, 9.474], [2.57, 1.163, 10.607], [8.301, 2.762, 9.328], [4.715, 6.389, 7.523], [7.779, 7.537, 6.667], [3.954, 2.195, 3.46], [9.689, 3.947, 7.296], [7.579, 5.405, 8.208], [4.207, 4.734, 2.031], [6.707, 7.533, 3.858], [0.96, 6.562, 10.522], [6.705, 10.022, 5.937], [1.205, 7.947, 3.937], [7.769, 0.332, 0.495], [2.435, 10.653, 8.377], [3.85, 7.133, 4.487], [9.51, 7.307, 4.905], [4.701, 9.07, 7.406], [4.742, 9.42, 9.906], [0.202, 5.361, 5.599], [7.002, 4.696, 3.112], [1.579, 0.4, 3.139], [6.579, 6.488, 1.389], [4.891, 2.188, 0.963], [2.786, 8.015, 9.233], [7.135, 1.542, 7.193], [1.977, 8.475, 1.339], [2.88, 4.61, 5.768], [6.365, 2.277, 4.398], [1.71, 2.924, 2.0], [1.819, 5.527, 2.77], [9.95, 0.616, 8.468], [7.758, 9.742, 8.739], [9.305, 8.281, 10.199], [9.208, 1.87, 5.31], [9.745, 4.036, 0.721], [6.968, 10.199, 3.331], [9.566, 4.567, 3.261], [4.842, 4.514, 4.308], [8.398, 5.925, 10.411], [2.058, 8.194, 6.611], [9.735, 9.775, 1.512], [10.284, 8.535, 7.419], [3.81, 10.13, 1.704], [2.725, 2.709, 8.114], [4.409, 6.345, 10.256], [9.729, 6.876, 2.137], [4.148, 7.401, 2.016], [0.696, 9.475, 10.022], [1.381, 2.984, 4.732]], "Sr": [[6.103, 8.86, 1.087], [5.635, 3.68, 6.655]], "Ti": [[4.622, 7.777, 8.878], [0.03, 2.649, 1.373]], "Zr": [[6.289, 5.477, 10.003], [8.293, 3.179, 4.053], [7.819, 8.676, 4.923], [8.924, 5.73, 6.398], [1.23, 3.888, 6.911], [2.811, 9.729, 10.425], [5.565, 0.444, 4.728]]}}, "run_times": ["melt and quench on the learned potential PET-MAD-S 1.6 (with VASP's single points, to correct its pressure), 6 runs (97 to 100 atoms): 6,597 to 13,693 s each on 4 vCPUs (AMD EPYC).", "r²SCAN+rVV10 relaxation in VASP, 6 runs (97 to 100 atoms): 328 to 9,647 s each on 16 vCPUs (AMD EPYC, Intel Xeon).", "r²SCAN response to a field in VASP, 4 runs (97 to 100 atoms): 1,720 to 2,522 s each on 16 vCPUs (AMD EPYC).", "r²SCAN+rVV10 force constants in VASP, 4 runs (97 to 100 atoms): 909 to 2,985 s each on 16 vCPUs (AMD EPYC).", "r²SCAN+rVV10 elastic constants in VASP, 6 runs (97 to 100 atoms): 1,239 to 1,744 s each on 16 vCPUs (AMD EPYC, Intel Xeon).", "HSE06 levels in VASP, 4 runs (97 to 100 atoms): 258 to 349 s each on 16 vCPUs (AMD EPYC, Intel Xeon).", "r²SCAN optical spectrum in VASP, 4 runs (97 to 100 atoms): 726 to 1,296 s each on 16 vCPUs (AMD EPYC)."]}